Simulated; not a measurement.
{"formula": "Na4Ac3PuS8", "space_group": "R-3m", "property": "orbital make-up of the electronic states", "method": {"name": "r²SCAN+rVV10, with Löwdin's projections of the states", "program": "our DFT code", "known_error": "In our tests on 61 crystals, our DFT code and VASP agreed within 0.05 eV on a centre and 1 point on a share nine times in ten, but another choice of orbitals often changes a share by 10 to 60% of itself, and typically moves a centre by 0.1 eV, or by 0.3 for an early metal's d and 0.7 for a metal's p."}, "notes": ["Our DFT code projects the states on free atoms' orbitals, made orthogonal by Löwdin's method, and our own script averages over energy, so counts and shares are approximate.", "A shell's centre is the mean energy of the middle 80% of its filled states, over all its element's atoms, and its marks are the means around their 10% and 90% points. Its count includes its share of the bonds, so a formally empty shell has one too.", "In reality the 5f states of Pu are much changed by spin–orbit coupling and by correlation, which are left out, so their figures are only a rough guide.", "The shares of the highest filled and the lowest empty state are means over any states that are degenerate with them. Those within 0.3 eV can differ, since a flatter band nearby can outweigh that state.", "The rest of the states lies in shells that aren't named, such as most elements' outer s, or in no orbital, as between the atoms. Most metals' empty p shells aren't projected on, so their neighbours' counts and shares take in part of that weight.", "The d shells of Ac and Pu are wide enough to take in part of the neighbours' states, so their weight in the filled states can be too high.", "The f shell of Ac is empty in the free atom, so its count is mixed in from other states, and its weight in the filled states depends much on the projection.", "The remaining notes are on the crystal's structure and ground state.", "A partly filled 5f shell has several states in r²SCAN, and a calculation can end in one that is up to 0.1 eV per atom above the lowest, with another gap and another ranking of the magnetic orders.", "r²SCAN puts the filled 5f levels of plutonium too high and the empty ones too low, so the real gap may be much wider than r²SCAN's.", "With spin–orbit coupling a gap in r²SCAN+rVV10 is usually too narrow, so it needn't be nearer the real one than the gap without.", "r²SCAN+rVV10 can choose the wrong magnetic order, or give one to a crystal that really has none."], "caution": "The crystal's structure or ground state is in some doubt; see the notes after the results.", "structure": {"cell": {"a": 8.562, "c": 19.725}, "sites": [["Na", "3a", 0, 0, 0], ["Na", "9e", 0.5, 0, 0], ["Ac", "9d", 0.5, 0, 0.5], ["Pu", "3b", 0, 0, 0.5], ["S", "6c", 0, 0, 0.2494], ["S", "18h", 0.1602, 0.8398, 0.5802]], "relaxed_in": "r²SCAN+rVV10", "starting_structure": "a calculated one from the Alexandria database"}, "values": {"filled_shells": {"Ac 6d": {"electrons_per_atom": 1.8, "centre_eV": null, "lower_mark_eV": null, "upper_mark_eV": -2.0}, "Ac 5f": {"electrons_per_atom": 0.5, "centre_eV": -2.99, "lower_mark_eV": -10.5, "upper_mark_eV": -1.6}, "Pu 6d": {"electrons_per_atom": 2.0, "centre_eV": null, "lower_mark_eV": null, "upper_mark_eV": -2.1}, "Pu 5f": {"electrons_per_atom": 5.3, "centre_eV": -0.59, "lower_mark_eV": -2.0, "upper_mark_eV": 0.0}, "S 3p": {"electrons_per_atom": 4.8, "centre_eV": -2.43, "lower_mark_eV": -3.5, "upper_mark_eV": -1.6}}, "shares_within_0.3_eV_of_the_valence_band_top_percent": {"Pu 5f": 92, "S 3p": 6, "Ac 6d": 1, "the rest": 1}, "shares_within_0.3_eV_of_the_conduction_band_bottom_percent": {"Pu 5f": 88, "S 3p": 6, "Ac 6d": 2, "Ac 5f": 1, "the rest": 2}, "shares_of_the_highest_filled_state_percent": {"Pu 5f": 95, "S 3p": 4, "the rest": 1}, "shares_of_the_lowest_empty_state_percent": {"Pu 5f": 91, "Ac 6d": 5, "S 3p": 3, "the rest": 1}, "other_spins_edge_below_the_valence_band_top_eV": 1.4, "other_spins_edge_above_the_conduction_band_bottom_eV": 0.7, "top_and_bottom_have_opposite_spins": false}, "ground_state": {"method": "r²SCAN+rVV10", "program": "our DFT code", "energy_above_hull_meV_per_atom": 16, "magnetic_order": "ferromagnetic", "kind_of_order_is_decided_in_this_method": false}, "notes_on_the_results": {"notes": ["Part of Ac 6d lies far down, among the s bands, which pull its lower mark down to −12.3 eV, and can pull its centre too, which comes out at −4.27 eV, so neither is given as a value.", "Part of Pu 6d lies far down, among the s bands, which pull its lower mark down to −12.6 eV, and can pull its centre too, which comes out at −4.68 eV, so neither is given as a value.", "Energies are from the valence-band top, and states are counted down to −12 eV, or −17 for Ac 6d, Pu 6d and S 3p. A shell may have gaps between its marks, so its centre is a mean and needn't be a level. Weight in a distant band can pull a mark far out, and the centre too.", "The remaining notes are on the crystal's structure and ground state.", "The ground state's moments on plutonium are the spins alone, without the orbital moments that spin–orbit coupling brings. The real moments on plutonium, and their order, may be quite different, or they may vanish.", "The magnetic order is undecided, since the lowest states are too close to rank with confidence. The spins lie 8.2 Å or more apart and hardly couple, so they would be paramagnetic at all but the lowest temperatures."]}, "run_times": {"this_property": ["Our DFT code, r²SCAN+rVV10 single point with density of states (16 atoms, 5×5×5 k-mesh, 8×8×8 k-mesh for the density of states, spin-polarised): 2.4 min on 16 vCPUs (AMD EPYC)."]}}